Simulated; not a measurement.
{"material": "amorphous Ti₀.₈Y₀.₂O₁.₉ on monolayer WSe₂", "family": "amorphous insulators on monolayer channels", "design": {"channel": "WSe2", "host": "Ti", "guest": "Y", "share": 0.2, "nitrogen": 0}, "what": "one periodic stack of amorphous Ti₀.₈Y₀.₂O₁.₉ and monolayer WSe₂, with two interfaces", "formula": "Ti32W12Y8H8O80Se24", "method": "A stack is periodic, with one perfect trigonal prismatic sheet of 12 formula units between the two faces of a film of the insulator. The film was melted and quenched alone by the learned potential PET-MAD, with every mass set to 25 u, and four hydrogens on each face, which extra anions balance (two H₂O in an oxide). Restraints kept it within 21 Å, the anions apart, and each hydrogen on an anion near its face. That potential, with D3's dispersion, laid the sheet on the film and set the stack's height. Then r²SCAN+rVV10 relaxed its atoms for up to about eight steps at Γ, and r²SCAN at one other k-point lined up the sheet and the film's middle by the potentials at their atoms. The insulator's edges are medians over 6 cells of the glass alone, which PET-MAD quenched and r²SCAN relaxed. They are from PBE0 with 1/ε∞ of exact exchange, in one snapshot of PET-MAD's zero-point and 300 K vibrations. The sheet is cut from the 2H crystal, as r²SCAN+rVV10 relaxes that. Its edges are the free sheet's in HSE06, each moved as spin–orbit coupling moves r²SCAN's. The code is our DFT code, but for the crystal, the spin–orbit shifts and the glass's ε∞, which are VASP's.", "check_against_measurements": {"summary": "This method failed its check, against 20 barriers for holes by photoemission on MoS₂ and WS₂ of one or more layers. A change of insulator was 1.31 eV off (root mean square), where 0.5 was allowed and predicting no change gives 1.28. The values were 1.0 eV off, and the worst, one each of TiO₂ and ZnO, 2.5 eV. Three changes of channel on silica were 0.95 eV off, against 0.57. Six conduction edges by internal photoemission were from 0.4 eV too low to 1.4 eV too high. These figures are from before hydrogen was tethered to the anions in the melt. The channel's gap, which the barrier for electrons subtracts, is unchecked, as are the density, the permittivity and the bonds.", "properties": {}}, "caveats": ["The barriers rest on the dipoles of the film's faces, which the potential and the assumed amount of hydrogen set, and the standard errors leave that out. The potential feels no long-range field, and nothing keeps a film unpolarised. So a stack's barriers are for the film's middle, between faces whose own can differ by 2 eV. An insulator that is grown on a sheet may meet it quite differently, and its screening of the sheet's gap isn't included.", "A stack has a gap if r²SCAN gives it over 0.3 eV at its one k-point. The others are averaged in, and the mean is unsound if they are the majority.", "By our own rule, a cell is partly crystallised if its cations' strongest Bragg peak is over half a perfect crystal's. Glassy ones have 0.15 to 0.4 of it, and some lie between.", "The hybrid's gaps of these glasses can miss those of real films by about 2 eV either way. Silica's is 9.9 eV against a measured 8.9 (Afanas'ev and Stesmans, 2000).", "The quick quench leaves defects in some films, such as molecules of water, or silicon with under four anions."], "this_stack": {"electron_barrier_ev": 0.277, "hole_barrier_ev": 2.888, "r2scan_gap_at_one_k_point_ev": 1.596}, "mean_of_all_stacks": {"electron_barrier_ev": 0.251, "hole_barrier_ev": 2.912, "percent_with_a_gap": 100.0}, "partly_crystallised": false, "strongest_bragg_peak_of_the_cations": 0.237, "closest_pair_across_without_hydrogen": {"atoms": "Se–O", "angstrom": 3.01}, "hydrogens_on_no_anion": 0, "oxygens_with_two_or_more_hydrogens": 0, "quench_ps": 14.1, "structure_from_learned_potential": {"lattice_angstrom": [[11.424, 0.0, 0.0], [-5.712, 9.894, 0.0], [0.0, 0.0, 24.446]], "sites_fractional": [["W", 0.1497, 0.6315, 0.071], ["Se", 0.8165, 0.2997, 0.0028], ["Se", 0.816, 0.2975, 0.1394], ["W", 0.318, 0.9651, 0.0693], ["Se", 0.9805, 0.6279, 0.0042], ["Se", 0.9833, 0.6324, 0.1393], ["W", 0.1496, 0.1318, 0.0695], ["Se", 0.8161, 0.7982, 0.0022], ["Se", 0.8173, 0.7999, 0.1386], ["W", 0.3168, 0.4663, 0.0705], ["Se", 0.9828, 0.1325, 0.0021], ["Se", 0.9835, 0.1317, 0.1379], ["W", 0.4836, 0.7992, 0.0703], ["Se", 0.1496, 0.4653, 0.0027], ["Se", 0.1498, 0.4651, 0.1388], ["W", 0.4843, 0.2991, 0.0703], ["Se", 0.1495, 0.964, 0.0018], ["Se", 0.1506, 0.9637, 0.1362], ["W", 0.6498, 0.6324, 0.0709], ["Se", 0.3174, 0.2996, 0.0023], ["Se", 0.3168, 0.2987, 0.1375], ["W", 0.816, 0.9656, 0.0702], ["Se", 0.4839, 0.6325, 0.0025], ["Se", 0.483, 0.6329, 0.1388], ["W", 0.6499, 0.1321, 0.0705], ["Se", 0.316, 0.7969, 0.002], ["Se", 0.3171, 0.7997, 0.1383], ["W", 0.8149, 0.464, 0.0719], ["Se", 0.4847, 0.1331, 0.0018], ["Se", 0.4825, 0.1315, 0.1381], ["W", 0.9819, 0.797, 0.0701], ["Se", 0.6509, 0.4662, 0.0027], ["Se", 0.6486, 0.4654, 0.1394], ["W", 0.9826, 0.2986, 0.0707], ["Se", 0.6499, 0.9658, 0.002], ["Se", 0.6499, 0.9657, 0.1386], ["O", 0.8527, 0.2465, 0.4897], ["O", 0.7709, 0.3836, 0.44], ["Ti", 0.4659, 0.3379, 0.6691], ["O", 0.0738, 0.3966, 0.4069], ["O", 0.0528, 0.7233, 0.8939], ["Ti", 0.5194, 0.2548, 0.3354], ["O", 0.2158, 0.9487, 0.3358], ["Ti", 0.6302, 0.0382, 0.3441], ["Ti", 0.5484, 0.8576, 0.5813], ["O", 0.0732, 0.3553, 0.6793], ["O", 0.8538, 0.6201, 0.7202], ["Ti", 0.0204, 0.8018, 0.3598], ["O", 0.9834, 0.9287, 0.3092], ["O", 0.3096, 0.2295, 0.7194], ["Y", 0.5644, 0.6398, 0.3731], ["O", 0.2566, 0.8464, 0.6143], ["Ti", 0.8847, 0.3166, 0.4142], ["O", 0.9725, 0.1046, 0.462], ["O", 0.324, 0.4754, 0.7389], ["O", 0.2406, 0.6576, 0.3935], ["O", 0.1887, 0.63, 0.7072], ["O", 0.0628, 0.1136, 0.6789], ["O", 0.2822, 0.3284, 0.6318], ["Y", 0.3928, 0.4427, 0.5519], ["O", 0.4457, 0.8283, 0.5143], ["O", 0.3178, 0.057, 0.5018], ["Y", 0.9036, 0.0185, 0.3749], ["Y", 0.6353, 0.8581, 0.7065], ["Ti", 0.4382, 0.9468, 0.7756], ["O", 0.4588, 0.1889, 0.4033], ["O", 0.8581, 0.6719, 0.3321], ["O", 0.0248, 0.9242, 0.409], ["O", 0.5309, 0.411, 0.5021], ["O", 0.3693, 0.215, 0.2958], ["O", 0.5509, 0.4569, 0.6122], ["Ti", 0.1504, 0.7139, 0.835], ["O", 0.1634, 0.4614, 0.3083], ["O", 0.6808, 0.8415, 0.6199], ["O", 0.5842, 0.0179, 0.4233], ["O", 0.073, 0.7359, 0.774], ["O", 0.8513, 0.7604, 0.5017], ["O", 0.5659, 0.0089, 0.6065], ["Ti", 0.2939, 0.8335, 0.3591], ["O", 0.3004, 0.5374, 0.5018], ["O", 0.057, 0.8677, 0.6886], ["Ti", 0.228, 0.6782, 0.6325], ["O", 0.467, 0.719, 0.4289], ["O", 0.0655, 0.2239, 0.7694], ["Y", 0.685, 0.1809, 0.6779], ["O", 0.8193, 0.1652, 0.3762], ["O", 0.6132, 0.7237, 0.2926], ["O", 0.3109, 0.8532, 0.8359], ["Ti", 0.9352, 0.7987, 0.7586], ["O", 0.9595, 0.9993, 0.5601], ["Ti", 0.3002, 0.6726, 0.4731], ["O", 0.1899, 0.577, 0.8204], ["O", 0.8646, 0.7478, 0.6103], ["O", 0.7315, 0.9771, 0.3068], ["Ti", 0.188, 0.3071, 0.7147], ["O", 0.5075, 0.2113, 0.6463], ["Ti", 0.7948, 0.8169, 0.5611], ["Ti", 0.5992, 0.8786, 0.4561], ["O", 0.4499, 0.7674, 0.7658], ["Ti", 0.7178, 0.4254, 0.7691], ["O", 0.3192, 0.9966, 0.7431], ["O", 0.6114, 0.17, 0.3129], ["O", 0.6113, 0.6651, 0.5353], ["O", 0.6924, 0.5854, 0.4224], ["O", 0.5624, 0.0484, 0.8267], ["O", 0.9697, 0.6708, 0.4206], ["Y", 0.398, 0.0547, 0.5848], ["Ti", 0.4455, 0.0723, 0.4549], ["O", 0.8043, 0.0764, 0.7067], ["O", 0.457, 0.8956, 0.3285], ["O", 0.0677, 0.9889, 0.7724], ["O", 0.1294, 0.1851, 0.3497], ["O", 0.9917, 0.2288, 0.5826], ["O", 0.5745, 0.1677, 0.5145], ["O", 0.7174, 0.9496, 0.5222], ["Y", 0.7759, 0.5322, 0.6346], ["O", 0.2038, 0.0465, 0.6167], ["O", 0.0257, 0.6525, 0.6353], ["O", 0.3671, 0.4518, 0.3751], ["O", 0.6111, 0.444, 0.7105], ["O", 0.6379, 0.4313, 0.3368], ["Ti", 0.7424, 0.3138, 0.5176], ["Ti", 0.9901, 0.3737, 0.6215], ["O", 0.1164, 0.7076, 0.3237], ["Y", 0.1023, 0.0079, 0.4911], ["Ti", 0.9893, 0.5696, 0.7261], ["O", 0.906, 0.4705, 0.7824], ["O", 0.1205, 0.6342, 0.495], ["O", 0.9054, 0.4461, 0.355], ["Ti", 0.1968, 0.3688, 0.3623], ["O", 0.1443, 0.0916, 0.2372], ["O", 0.1335, 0.5204, 0.5934], ["O", 0.4065, 0.7222, 0.6244], ["Ti", 0.1935, 0.0886, 0.3079], ["Ti", 0.1975, 0.036, 0.7179], ["O", 0.5439, 0.9851, 0.7153], ["O", 0.3183, 0.8984, 0.4269], ["O", 0.0807, 0.8271, 0.5367], ["Ti", 0.6791, 0.5691, 0.4975], ["Ti", 0.8935, 0.1122, 0.5226], ["O", 0.8777, 0.4157, 0.6757], ["Ti", 0.0701, 0.824, 0.6177], ["Ti", 0.9453, 0.0653, 0.7353], ["Ti", 0.9861, 0.67, 0.4974], ["O", 0.8597, 0.7334, 0.8258], ["Ti", 0.2951, 0.6077, 0.7614], ["Ti", 0.1397, 0.1693, 0.601], ["O", 0.6557, 0.2583, 0.7536], ["O", 0.2123, 0.2191, 0.5343], ["O", 0.796, 0.3083, 0.5874], ["Ti", 0.7946, 0.5286, 0.3794], ["Ti", 0.0943, 0.5449, 0.3494], ["O", 0.6503, 0.4435, 0.8336], ["O", 0.714, 0.8612, 0.4104], ["O", 0.8185, 0.865, 0.7406], ["O", 0.8129, 0.5223, 0.5313], ["H", 0.9425, 0.894, 0.2741], ["H", 0.6296, 0.6886, 0.2596], ["H", 0.2151, 0.1624, 0.2155], ["H", 0.681, 0.877, 0.2952], ["H", 0.9115, 0.7164, 0.8531], ["H", 0.6873, 0.5377, 0.8435], ["H", 0.5225, 0.0284, 0.8627], ["H", 0.0857, 0.8083, 0.9127]]}, "structure_after_r2scan": {"lattice_angstrom": [[11.424, 0.0, 0.0], [-5.712, 9.894, 0.0], [0.0, 0.0, 24.446]], "sites_fractional": [["W", 0.1165, 0.5813, 0.0659], ["Se", 0.7841, 0.2487, 0.9973], ["Se", 0.7839, 0.2475, 0.1344], ["W", 0.285, 0.9147, 0.0652], ["Se", 0.9482, 0.5779, 0.9982], ["Se", 0.9498, 0.58, 0.1348], ["W", 0.1163, 0.0811, 0.0651], ["Se", 0.7837, 0.7466, 0.9972], ["Se", 0.7829, 0.7472, 0.1337], ["W", 0.2833, 0.4164, 0.065], ["Se", 0.9498, 0.0819, 0.9968], ["Se", 0.9503, 0.0811, 0.1336], ["W", 0.4507, 0.7486, 0.0652], ["Se", 0.116, 0.4153, 0.9969], ["Se", 0.1168, 0.4149, 0.1341], ["W", 0.4519, 0.2484, 0.0649], ["Se", 0.1168, 0.9138, 0.998], ["Se", 0.117, 0.9131, 0.1329], ["W", 0.6162, 0.5804, 0.0655], ["Se", 0.2842, 0.2492, 0.997], ["Se", 0.2853, 0.2499, 0.1317], ["W", 0.784, 0.9146, 0.0652], ["Se", 0.4507, 0.5818, 0.9968], ["Se", 0.45, 0.582, 0.1336], ["W", 0.6177, 0.082, 0.0655], ["Se", 0.2829, 0.7471, 0.997], ["Se", 0.2842, 0.7483, 0.1339], ["W", 0.7827, 0.4136, 0.0663], ["Se", 0.4516, 0.0814, 0.9967], ["Se", 0.4509, 0.0817, 0.1337], ["W", 0.9495, 0.7456, 0.0657], ["Se", 0.6184, 0.4153, 0.9968], ["Se", 0.6163, 0.4142, 0.1342], ["W", 0.9504, 0.2482, 0.0656], ["Se", 0.6176, 0.9155, 0.997], ["Se", 0.6175, 0.9149, 0.1336], ["O", 0.8569, 0.2621, 0.4914], ["O", 0.7786, 0.3978, 0.4429], ["Ti", 0.476, 0.3627, 0.6789], ["O", 0.0823, 0.4058, 0.4066], ["O", 0.0409, 0.7197, 0.8898], ["Ti", 0.5266, 0.2619, 0.336], ["O", 0.2222, 0.9583, 0.3399], ["Ti", 0.6363, 0.0477, 0.3445], ["Ti", 0.5539, 0.8748, 0.5822], ["O", 0.0771, 0.3739, 0.6782], ["O", 0.8609, 0.638, 0.7206], ["Ti", 0.024, 0.8119, 0.3635], ["O", 0.989, 0.9365, 0.3112], ["O", 0.3109, 0.2461, 0.7214], ["Y", 0.5791, 0.6488, 0.3724], ["O", 0.27, 0.8715, 0.6154], ["Ti", 0.8931, 0.3275, 0.4174], ["O", 0.984, 0.1252, 0.4623], ["O", 0.3302, 0.4906, 0.7385], ["O", 0.248, 0.6654, 0.3934], ["O", 0.2011, 0.6501, 0.7076], ["O", 0.0677, 0.1331, 0.6783], ["O", 0.2857, 0.3463, 0.6324], ["Y", 0.4199, 0.4531, 0.5554], ["O", 0.4585, 0.8351, 0.5139], ["O", 0.3277, 0.0711, 0.5022], ["Y", 0.9137, 0.034, 0.3745], ["Y", 0.639, 0.8778, 0.7053], ["Ti", 0.4436, 0.9629, 0.7776], ["O", 0.4696, 0.1975, 0.4047], ["O", 0.8551, 0.6842, 0.3399], ["O", 0.0353, 0.9403, 0.4108], ["O", 0.5945, 0.4126, 0.5264], ["O", 0.3769, 0.2232, 0.2969], ["O", 0.5551, 0.4968, 0.6274], ["Ti", 0.1525, 0.7267, 0.8333], ["O", 0.1682, 0.472, 0.3076], ["O", 0.6868, 0.8549, 0.6184], ["O", 0.5935, 0.0229, 0.423], ["O", 0.084, 0.7589, 0.7711], ["O", 0.8611, 0.7755, 0.5024], ["O", 0.5718, 0.0255, 0.6086], ["Ti", 0.2989, 0.8419, 0.3606], ["O", 0.3214, 0.5461, 0.506], ["O", 0.0579, 0.8903, 0.6887], ["Ti", 0.2359, 0.6994, 0.6332], ["O", 0.4793, 0.7265, 0.4279], ["O", 0.0669, 0.2405, 0.7688], ["Y", 0.6943, 0.2018, 0.6798], ["O", 0.8252, 0.1776, 0.3783], ["O", 0.6184, 0.7355, 0.2924], ["O", 0.3113, 0.8687, 0.836], ["Ti", 0.9403, 0.816, 0.7591], ["O", 0.9687, 0.0165, 0.5602], ["Ti", 0.3179, 0.6772, 0.4737], ["O", 0.2013, 0.5957, 0.8199], ["O", 0.8732, 0.7661, 0.6107], ["O", 0.7391, 0.9865, 0.309], ["Ti", 0.1894, 0.3249, 0.7146], ["O", 0.5225, 0.2443, 0.6477], ["Ti", 0.8072, 0.8381, 0.5625], ["Ti", 0.6118, 0.887, 0.4559], ["O", 0.4587, 0.7883, 0.7665], ["Ti", 0.7376, 0.4453, 0.7753], ["O", 0.3252, 0.0132, 0.7428], ["O", 0.6209, 0.1816, 0.3126], ["O", 0.6224, 0.6668, 0.5356], ["O", 0.687, 0.5793, 0.4279], ["O", 0.5673, 0.0649, 0.8288], ["O", 0.9799, 0.6824, 0.4239], ["Y", 0.4114, 0.0819, 0.5864], ["Ti", 0.4527, 0.0775, 0.4561], ["O", 0.8117, 0.0935, 0.7038], ["O", 0.4618, 0.9073, 0.3292], ["O", 0.0715, 0.0068, 0.773], ["O", 0.1354, 0.196, 0.3466], ["O", 0.0035, 0.2486, 0.5809], ["O", 0.581, 0.165, 0.5144], ["O", 0.7283, 0.9637, 0.5219], ["Y", 0.7788, 0.5536, 0.6375], ["O", 0.2139, 0.0662, 0.6194], ["O", 0.0433, 0.6821, 0.6401], ["O", 0.3753, 0.4638, 0.3738], ["O", 0.6183, 0.4565, 0.7217], ["O", 0.6447, 0.439, 0.3395], ["Ti", 0.7354, 0.3295, 0.5201], ["Ti", 0.9938, 0.3923, 0.6202], ["O", 0.1178, 0.7172, 0.3262], ["Y", 0.1138, 0.0286, 0.4917], ["Ti", 0.0031, 0.594, 0.724], ["O", 0.9283, 0.4955, 0.7817], ["O", 0.1485, 0.6576, 0.4966], ["O", 0.9111, 0.4579, 0.3581], ["Ti", 0.2043, 0.3795, 0.3603], ["O", 0.1548, 0.0753, 0.236], ["O", 0.1369, 0.5424, 0.5941], ["O", 0.4169, 0.7459, 0.628], ["Ti", 0.2014, 0.0943, 0.3074], ["Ti", 0.2035, 0.0532, 0.7188], ["O", 0.552, 0.0079, 0.7178], ["O", 0.3278, 0.9041, 0.4289], ["O", 0.094, 0.8498, 0.5383], ["Ti", 0.7114, 0.5906, 0.5015], ["Ti", 0.9005, 0.1312, 0.5222], ["O", 0.8858, 0.4396, 0.6728], ["Ti", 0.087, 0.8513, 0.6187], ["Ti", 0.9495, 0.0801, 0.7349], ["Ti", 0.0124, 0.6906, 0.4998], ["O", 0.8659, 0.7425, 0.825], ["Ti", 0.3065, 0.6266, 0.7616], ["Ti", 0.149, 0.1918, 0.6016], ["O", 0.6819, 0.2809, 0.7574], ["O", 0.232, 0.2366, 0.5356], ["O", 0.7967, 0.3166, 0.587], ["Ti", 0.7983, 0.533, 0.3828], ["Ti", 0.1004, 0.5548, 0.3499], ["O", 0.6729, 0.4518, 0.8427], ["O", 0.7282, 0.8701, 0.4111], ["O", 0.821, 0.881, 0.7403], ["O", 0.8529, 0.5521, 0.5349], ["H", 0.9497, 0.9025, 0.2756], ["H", 0.6359, 0.7087, 0.2575], ["H", 0.2208, 0.1452, 0.212], ["H", 0.6884, 0.8852, 0.2972], ["H", 0.9186, 0.7233, 0.852], ["H", 0.7069, 0.5451, 0.8532], ["H", 0.5313, 0.0525, 0.8654], ["H", 0.0707, 0.793, 0.9158]]}, "definitions": "The barrier for holes is the channel's valence edge less the insulator's, and that for electrons is the insulator's conduction edge less the channel's. By our own rule, the glass's valence edge passes over one filled level for every 20 anions, which in oxides usually puts it 0.2 to 0.7 eV under the highest, and with nitrogen can put it further. Its conduction edge passes over up to as many empty levels that are spread over fewer than ten atoms.", "run_times": ["r²SCAN and HSE06 on the channel in our DFT code, 2 runs (3 to 12 atoms): 24 to 45 s each on 16 vCPUs (AMD EPYC, Intel Xeon).", "melt, quench and vibrations of the glass with PET-MAD, 6 runs (116 atoms): 1,840 to 1,941 s each on 4 vCPUs (AMD EPYC).", "r²SCAN relaxation of the glass in our DFT code, 6 runs (116 atoms): 172 to 366 s each on 16 vCPUs (AMD EPYC).", "levels of the glass in our DFT code, once with HSE06 and twice with dielectric-dependent PBE0, 6 runs (116 atoms): 298 to 775 s each on 16 vCPUs (AMD EPYC, Intel Xeon).", "melt and quench of the film with PET-MAD, 16 runs (128 atoms): 1,199 to 2,497 s each on 4 vCPUs (AMD EPYC, Intel Xeon).", "relaxation of the sheet on the film with PET-MAD and D3, 16 runs (164 atoms): 363 to 885 s each on 4 vCPUs (AMD EPYC, Intel Xeon).", "r²SCAN+rVV10 relaxation of the stack in our DFT code, 16 runs (164 atoms): 93 to 292 s each on 16 vCPUs (AMD EPYC, Intel Xeon)."]}